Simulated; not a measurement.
{"formula": "In1.5Sc4.5WO12", "space_group": "R-3", "property": "random alloy", "of": {"alloy": "(In1-xScx)6WO12", "x": 0.75}, "method": {"name": "r²SCAN on a special quasirandom cell of 114 atoms, at 0 K and without the entropy of mixing; the gap is HSE06's without spin–orbit coupling, self-consistent on one k-point, plus what a dense mesh adds in the end members, and with degenerate band edges averaged", "program": "The DFT code, and icet 4.0 for the arrangement"}, "notes": ["The gap with spin–orbit coupling is HSE06's, less the 0.07 eV that the coupling takes from the end members' gaps in r²SCAN, in proportion.", "The distances are means over each shared site's 6 nearest atoms.", "Coordinates of k are in the reciprocal axes of the conventional cell."], "caution": "Some of these results are doubtful; see the notes after them.", "structure": {"cell": {"a": 9.311, "c": 8.794}, "sites": [[{"In": 0.25, "Sc": 0.75}, "18f", 0.0332, 0.2496, 0.6408], ["W", "3a", 0, 0, 0], ["O", "18f", 0.0231, 0.183, 0.8802], ["O", "18f", 0.0228, 0.2172, 0.3944]], "relaxed_in": "r²SCAN", "starting_structure": "one between the relaxed In6WO12 and Sc6WO12, both begun in the structure of In6WO12, which is a measured one from the Crystallography Open Database"}, "values": {"band_gap_eV": 4.58, "band_gap_with_spin_orbit_eV": 4.51, "gap_type": null, "bowing_at_this_x_eV": null, "end_members_gaps_in_this_structure_eV": {"In6WO12": 3.7, "Sc6WO12": 4.68}, "mixing_energy_meV_per_atom": 12.1, "interaction_parameter_eV_per_shared_site": 0.205, "formation_energy_eV_per_atom": -3.143, "density_g_per_cm3": 5.66, "volume_Å3_per_atom": 11.58, "volume_above_vegards_law_percent": 0.1, "mean_nearest_neighbour_distances_Å": {"In–O": 2.18, "Sc–O": 2.14}}, "ground_state": {"method": "r²SCAN", "program": "dft", "energy_above_hull_meV_per_atom": 17}, "notes_on_the_results": {"notes": ["The gap lies 0.1 eV above the line between the end members', and may be too wide by about as much, since so small a cell lacks the larger clusters that would narrow it.", "The valence top has only 44% of its weight at Γ, unlike an end member's, so the gap counts as neither direct nor indirect. It may be narrower in a larger cell.", "The bowing has no value, since a band edge is unlike the end members'. Taken as they stand, the gaps would give 0.38 eV.", "That figure is of the gap from Γ to near k = (0.33, 0.5, 0.05), which is 4.49 eV in In6WO12 and 4.71 in Sc6WO12.", "Among measured and predicted phases the hull is of Sc6WO12 (R-3), In2O3 (Ia-3) and Sc2WO6 (P321), and lies 5 meV per atom below the end members in this structure, from which the mixing energy is taken.", "The structure is the supercell's average, in In6WO12's symmetry, and the atoms lie up to 0.14 Å from its sites. A learned potential took the relaxation's first steps, and DFT finished it.", "The formation energy is relative to hcp Sc (ferromagnetic in r²SCAN, unlike the real metal; the moments lower that metal by about 40 meV per Sc atom), tetragonal In, bcc W and O₂ molecules."], "on_the_method": {"known_error": "In our tests on 35 oxides of early transition metals to which it gave over 4 eV, HSE06's gap was always wider than the measured one, mostly an edge of absorption, by 1.0 eV on average."}}, "run_times": {"this_property": ["r²SCAN single point, 3 runs (19 atoms): from 4 s (28 k-points) to 19 s (54 k-points, spin-polarised) on 4 vCPUs, summing to 39 s.", "r²SCAN relaxation (19 atoms, 54 k-points, 4 steps): 9 s on 4 vCPUs (AMD EPYC 9R45).", "r²SCAN single point with band energies, 2 runs (19 atoms, 54 k-points): 7 s (bands at 6 k-points) and 15 s (bands at 62 k-points) on 4 vCPUs.", "r²SCAN+SOC single point with band energies (19 atoms, 28 k-points, bands at 10 k-points): 7 s on 16 vCPUs (AMD EPYC).", "The learned potential PET-MAD, first guess at the structure, which DFT may not use (19 atoms): 12 s on 4 vCPUs (AMD EPYC).", "r²SCAN single point, 5 runs (19 atoms): from 17 s (48 k-points) to 27 s (54 k-points, spin-polarised) on 4 vCPUs (Intel Xeon), summing to 1.7 min.", "r²SCAN relaxation, 3 runs: from 6 s (19 atoms, 54 k-points, 2 steps) to 41 s (114 atoms, 2×2×2 k-mesh, 5 steps) on 16 vCPUs, summing to 55 s.", "r²SCAN relaxation (19 atoms, 3×3×3 k-mesh, 7 steps): 17 s on 4 vCPUs (Intel Xeon).", "r²SCAN single point with band energies, 3 runs: from 9 s (19 atoms, 54 k-points, bands at 70 k-points) to 61 s (114 atoms, 1 k-point, bands at 6 k-points) on 16 vCPUs (Intel Xeon), summing to 84 s.", "r²SCAN single point with band energies, 4 runs (19 atoms): from 8 s (6 k-points, bands at 4 k-points) to 14 s (54 k-points, bands at 15 k-points) on 4 vCPUs (Intel Xeon), summing to 44 s.", "The learned potential PET-MAD, relaxations of the shaken end members, with the choice of their supercell (114 atoms): 59 s on 4 vCPUs (AMD EPYC).", "HSE06 single point with band energies, 4 runs (19 atoms, bands at 4 k-points): from 17 s (3×3×3 k-mesh) to 60 s (54 k-points) on 16 vCPUs (Intel Xeon), summing to 2.9 min.", "icet and the learned potential PET-MAD, search for a special quasirandom structure, and its relaxation to start DFT from (114 atoms): 47 s on 4 vCPUs (Intel Xeon).", "r²SCAN+SOC single point with band energies, 2 runs (19 atoms, 6 k-points, bands at 4 k-points): 23 s each on 4 vCPUs (Intel Xeon).", "HSE06 single point with unfolded bands (114 atoms, 1 k-point, bands at 4 k-points): 19 min on 16 vCPUs (AMD EPYC).", "Together these used 6.8 vCPU-hours.", "Of these, the runs added for a random alloy's supercell (methods run: r²SCAN, a learned potential, HSE06, r²SCAN+SOC) used 6.8 vCPU-hours.", "A calculation may also rest on runs that weren't added for it.", "Its runs, timed or not, include those on its pure end members."]}}